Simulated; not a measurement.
{"formula": "Sr3IrGa3", "space_group": "C2/m", "property": "orbital make-up of the electronic states", "method": {"name": "r²SCAN, with Löwdin's projections of the states", "program": "our DFT code", "known_error": "In our tests on 61 crystals, our DFT code and VASP agreed within 0.05 eV on a centre and 1 point on a share nine times in ten, but another choice of orbitals often changes a share by 10 to 60% of itself, and typically moves a centre by 0.1 eV, or by 0.3 for an early metal's d and 0.7 for a metal's p."}, "notes": ["Our DFT code projects the states on free atoms' orbitals, made orthogonal by Löwdin's method, and our own script averages over energy, so counts and shares are approximate.", "A shell's centre is the mean energy of the middle 80% of its filled states, over all its element's atoms, and its marks are the means around their 10% and 90% points. Its count includes its share of the bonds, so a formally empty shell has one too.", "Energies are from the Fermi level, and states are counted down to −12 eV, or −17 for Ga 4s and Ga 4p. A shell may have gaps between its marks, so its centre is a mean and needn't be a level. Weight in a distant band can pull a mark far out, and the centre too.", "Densities of states are of both spins, and are converged to about 5%, except beside narrow peaks and in dips. Those at the Fermi level are averaged over about 0.1 eV, so beside a steep edge they take in its tail.", "The rest of the states lies in shells that aren't named, such as most elements' outer s, or in no orbital, as between the atoms. Most metals' empty p shells aren't projected on, so their neighbours' counts and shares take in part of that weight.", "The empty d shell of Sr is projected on for the shares, and not for the counts.", "The d shell of Sr is wide enough to take in part of the neighbours' states, so its weight at the Fermi level can be too high.", "These states are calculated without spin–orbit coupling, which would split Ir 5d."], "structure": {"cell": {"a": 11.896, "b": 4.406, "c": 15.391, "beta": 109.84}, "sites": [["Sr", "4i", 0.0163, 0, 0.3878], ["Sr", "4i", 0.1092, 0, 0.9207], ["Sr", "4i", 0.246, 0, 0.2381], ["Ir", "4i", 0.2711, 0, 0.6109], ["Ga", "4i", 0.3136, 0, 0.4594], ["Ga", "4i", 0.4023, 0, 0.9222], ["Ga", "4i", 0.4501, 0, 0.7595]], "relaxed_in": "r²SCAN", "starting_structure": "a calculated one from the Alexandria database"}, "values": {"filled_shells": {"Ir 5d": {"electrons_per_atom": 8.3, "centre_eV": -2.35, "lower_mark_eV": -3.9, "upper_mark_eV": -1.1}, "Ga 4s": {"electrons_per_atom": 1.4, "centre_eV": -6.08, "lower_mark_eV": -7.8, "upper_mark_eV": -2.5}, "Ga 4p": {"electrons_per_atom": 2.6, "centre_eV": -1.88, "lower_mark_eV": -4.9, "upper_mark_eV": -0.2}}, "states_at_the_fermi_level_per_eV_per_atom": 0.78, "mean_states_per_eV_per_atom_in_ranges_from_the_fermi_level": {"−1.5 to 0 eV": 0.58, "−0.3 to 0 eV": 0.7, "0 to 0.3 eV": 0.73, "0 to 1.5 eV": 0.63}, "shares_at_the_fermi_level_percent": {"Ga 4p": 50, "Sr 4d": 30, "Ir 5d": 12, "Ga 4s": 2, "the rest": 7}, "states_at_the_fermi_level_per_eV_per_atom_of_its_element": {"Sr 4d": 0.55, "Ir 5d": 0.64, "Ga 4s": 0.031, "Ga 4p": 0.92}}, "ground_state": {"method": "r²SCAN", "program": "our DFT code", "energy_above_hull_meV_per_atom": 40, "magnetic_order": "none"}, "notes_on_the_results": {"notes": ["Within 1.5 eV of the Fermi level the density of states, per eV and atom and averaged over about 0.1 eV, is highest (0.88) at +1.35 eV. Within 1.5 eV of the Fermi level it is lowest (0.41) at −1.35 eV."]}, "run_times": {"this_property": ["Our DFT code, r²SCAN single point with density of states, 2 runs (14 atoms, 9×9×9 k-mesh, 16×16×16 k-mesh for the density of states): 4.6 to 5.2 min each on 16 vCPUs (AMD EPYC).", "Of these, the runs added for the analysis of the shells (methods run: r²SCAN) used 73 vCPU-minutes.", "Of these, the runs added for the analysis of the Fermi level (methods run: r²SCAN) used 82 vCPU-minutes.", "A calculation may also rest on runs that weren't added for it."]}}